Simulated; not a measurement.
{"formula": "Cs2Sc2US6", "space_group": "C2/m", "property": "orbital make-up of the electronic states", "method": {"name": "r²SCAN+rVV10, with Löwdin's projections of the states", "program": "our DFT code", "known_error": "In our tests on 61 crystals, our DFT code and VASP agreed within 0.05 eV on a centre and 1 point on a share nine times in ten, but another choice of orbitals often changes a share by 10 to 60% of itself, and typically moves a centre by 0.1 eV, or by 0.3 for an early metal's d and 0.7 for a metal's p."}, "notes": ["Our DFT code projects the states on free atoms' orbitals, made orthogonal by Löwdin's method, and our own script averages over energy, so counts and shares are approximate.", "A shell's centre is the mean energy of the middle 80% of its filled states, over all its element's atoms, and its marks are the means around their 10% and 90% points. Its count includes its share of the bonds, so a formally empty shell has one too.", "Energies are from the valence-band top, and states are counted down to −12 eV, or −17 for Cs 5p, Sc 3d, U 6d and S 3p. A shell may have gaps between its marks, so its centre is a mean and needn't be a level. Weight in a distant band can pull a mark far out, and the centre too.", "In reality the 5f states of U are much changed by spin–orbit coupling and by correlation, which are left out, so their figures are only a rough guide.", "The shares of the highest filled and the lowest empty state are means over any states that are degenerate with them. Those within 0.3 eV can differ, since a flatter band nearby can outweigh that state.", "The rest of the states lies in shells that aren't named, such as most elements' outer s, or in no orbital, as between the atoms. Most metals' empty p shells aren't projected on, so their neighbours' counts and shares take in part of that weight.", "The empty d shell of Cs isn't projected on, so the other atoms' shares take in part of that weight.", "The d shells of Sc and U are wide enough to take in part of the neighbours' states, so their weight in the filled states can be too high.", "These states are calculated without spin–orbit coupling, which would split Cs 5p.", "The remaining notes are on the crystal's structure and ground state.", "A partly filled 5f shell has several states in r²SCAN, and a calculation can end in one that is up to 0.1 eV per atom above the lowest, with another gap and another ranking of the magnetic orders.", "The ground state's moments on uranium are the spins alone, without the orbital moments that spin–orbit coupling brings. The real moments on uranium, and their order, may be quite different, or they may vanish.", "r²SCAN puts the filled 5f levels of uranium too high and the empty ones too low, so the real gap may be much wider than r²SCAN's.", "r²SCAN+rVV10 can choose the wrong magnetic order, or give one to a crystal that really has none."], "caution": "The crystal's structure or ground state is in some doubt; see the notes after the results.", "structure": {"cell": {"a": 6.666, "b": 11.654, "c": 8.438, "beta": 105.36}, "sites": [["Cs", "4g", 0, 0.1659, 0], ["Sc", "4h", 0, 0.3328, 0.5], ["U", "2c", 0, 0, 0.5], ["S", "4i", 0.2866, 0, 0.3257], ["S", "8j", 0.2295, 0.1723, 0.6737]], "relaxed_in": "r²SCAN+rVV10", "starting_structure": "a calculated one from the Alexandria database"}, "values": {"filled_shells": {"Cs 5p": {"electrons_per_atom": 6.0, "centre_eV": -9.15, "lower_mark_eV": -9.7, "upper_mark_eV": -8.7}, "Sc 3d": {"electrons_per_atom": 1.6, "centre_eV": null, "lower_mark_eV": null, "upper_mark_eV": -2.2}, "U 6d": {"electrons_per_atom": 2.4, "centre_eV": null, "lower_mark_eV": null, "upper_mark_eV": -2.6}, "U 5f": {"electrons_per_atom": 2.9, "centre_eV": -0.75, "lower_mark_eV": -2.6, "upper_mark_eV": 0.0}, "S 3p": {"electrons_per_atom": 4.8, "centre_eV": -2.85, "lower_mark_eV": -4.1, "upper_mark_eV": -1.8}}, "shares_within_0.3_eV_of_the_valence_band_top_percent": {"U 5f": 88, "S 3p": 8, "Sc 3d": 3, "the rest": 1}, "shares_within_0.3_eV_of_the_conduction_band_bottom_percent": {"U 5f": 70, "Sc 3d": 18, "S 3p": 8, "U 6d": 1, "the rest": 4}, "shares_of_the_highest_filled_state_percent": {"U 5f": 80, "S 3p": 18, "Sc 3d": 1, "the rest": 1}, "shares_of_the_lowest_empty_state_percent": {"U 5f": 71, "Sc 3d": 20, "S 3p": 4, "the rest": 4}, "other_spins_edge_below_the_valence_band_top_eV": 1.38, "other_spins_edge_above_the_conduction_band_bottom_eV": 0.49, "top_and_bottom_have_opposite_spins": false}, "ground_state": {"method": "r²SCAN+rVV10", "program": "our DFT code", "energy_above_hull_meV_per_atom": 0, "magnetic_order": "ferromagnetic", "kind_of_order_is_decided_in_this_method": false}, "notes_on_the_results": {"notes": ["Part of Sc 3d lies far down, among the s bands, which pull its lower mark down to −9.4 eV, and can pull its centre too, which comes out at −3.34 eV, so neither is given as a value.", "Part of U 6d lies far down, among the s bands, which pull its lower mark down to −12.8 eV, and can pull its centre too, which comes out at −5.16 eV, so neither is given as a value.", "The highest energy at which Cs 5p holds most of the states is −8.69 eV, and the next band begins 3.95 eV above that.", "The remaining notes are on the crystal's structure and ground state.", "The magnetic order is undecided, since the lowest states are too close to rank with confidence.", "A distortion to a lower symmetry strains the crystal by up to 0.4% and shifts atoms by up to 0.01 Å, which is averaged out in the structure that is given."]}, "run_times": {"this_property": ["Our DFT code, r²SCAN+rVV10 single point with density of states (22 atoms, 60 k-points, 315-point k-mesh for the density of states, spin-polarised): 8.7 min on 16 vCPUs (Intel Xeon)."]}}